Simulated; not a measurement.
{"formula": "BaBiAlS4", "space_group": "P2_1/m", "property": "electric field gradients and quadrupole couplings", "method": {"name": "r²SCAN+rVV10", "program": "dft", "known_error": "In our tests on 74 crystals, 83 quadrupole couplings of various elements lay typically 10% from the measured ones, and within 25% four times in five, though small ones can be far off."}, "notes": ["The gradients are for atoms at rest. Vzz is the tensor's principal value of largest size. A coupling is the size of eQVzz/h, for the isotope's tabulated quadrupole moment Q (Stone, IAEA, INDC(NDS)-0833, 2021, and for Bi arXiv:2503.19488). A site's number counts its element's sites in the structure's order. The gradients are calculated with harder PAW data than usual, which can change the gradients at elements other than Bi by about a tenth.", "Spin–orbit coupling is left out, which can move the gradients at and beside Bi. In our tests it moved some heavy elements' by next to nothing, and Bi's in Bi₂Se₃ by over half.", "The remaining notes are on the crystal's structure and ground state.", "Without spin–orbit coupling, the gap in r²SCAN+rVV10 of a compound of Pb, Bi or Po can be far wider than the real one, as it is in PbTe and Bi₂Te₃.", "With spin–orbit coupling a gap in r²SCAN+rVV10 is usually too narrow, so it needn't be nearer the real one than the gap without."], "caution": "Some of these results are doubtful; see the notes after them.", "values": {"sites": {"Ba": {"Vzz_1e21_V_per_m2": -6.44, "asymmetry": 0.18, "isotope": "137Ba", "quadrupole_coupling_size_MHz": 36.8, "highest_NQR_line_MHz": 18.5}, "Bi": {"Vzz_1e21_V_per_m2": 24.3, "asymmetry": 0.72, "Vzz_axis": "along b", "isotope": "209Bi", "quadrupole_coupling_size_MHz": 247, "highest_NQR_line_MHz": 39.4}, "Al": {"Vzz_1e21_V_per_m2": -0.68, "asymmetry": 0.45, "isotope": "27Al", "quadrupole_coupling_size_MHz": 2.4, "highest_NQR_line_MHz": 0.695}, "S1": {"Vzz_1e21_V_per_m2": -3.51, "asymmetry": 0.11, "isotope": "33S", "quadrupole_coupling_size_MHz": 5.9, "highest_NQR_line_MHz": 2.95}, "S2": {"Vzz_1e21_V_per_m2": 7.04, "asymmetry": 0.8, "isotope": "33S", "quadrupole_coupling_size_MHz": 11.8, "highest_NQR_line_MHz": 6.51}, "S3": {"Vzz_1e21_V_per_m2": 4.81, "asymmetry": 0.42, "isotope": "33S", "quadrupole_coupling_size_MHz": 8.07, "highest_NQR_line_MHz": 4.15}}}, "structure": {"cell": {"a": 6.646, "b": 6.741, "c": 8.441, "beta": 108.15}, "sites": [["Ba", "2e", 0.2356, 0.25, 0.4417], ["Bi", "2e", 0.2744, 0.25, 0.9698], ["Al", "2e", 0.7321, 0.25, 0.8178], ["S", "2e", 0.9217, 0.25, 0.644], ["S", "2e", 0.9395, 0.25, 0.0824], ["S", "4f", 0.4943, 0.0055, 0.2277]], "relaxed_in": "r²SCAN+rVV10", "starting_structure": "a calculated one from the Alexandria database"}, "ground_state": {"method": "r²SCAN+rVV10", "program": "dft", "energy_above_hull_meV_per_atom": 58, "magnetic_order": "none"}, "notes_on_the_results": {"notes": ["By Löwdin's projections, Bi's p orbital along the axis of Vzz holds 0.64 electrons, and the two across it 0.70 each on average. These counts move charge from anions to cations, so they compare only between sites with like neighbours, and to about 0.03 electron. In our tests an imbalance of under 0.2 electron followed the gradient poorly.", "Where the asymmetry is near 1, Vzz's sign and axis say little."]}, "run_times": {"this_property": ["r²SCAN+rVV10 single point with electric field gradients (14 atoms, 120 k-points, 800 eV cutoff): 26 s on 16 vCPUs (AMD EPYC).", "r²SCAN+rVV10 single point (14 atoms, 120 k-points): 15 s on 16 vCPUs (AMD EPYC).", "Together these used 11 vCPU-minutes."]}}